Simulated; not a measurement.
{"formula": "KAgSeCl6", "space_group": "P312", "property": "effective masses", "method": {"name": "r²SCAN+rVV10 without spin–orbit coupling or phonons, as the bare bands' conductivity masses, averaged over each edge's carriers at 300 K", "program": "The DFT code and BoltzTraP2 26.3.1", "known_error": "We have no test on bands as narrow as its holes', whose masses depend strongly on the functional, and whose real carriers often hop as small polarons, while in our tests the electrons' masses of 12 semiconductors were 8% off HSE06's."}, "notes": ["A carrier's mass is the harmonic mean over directions.", "The distance to the next band is the least at one k-point, among the states within 0.1 eV of the edge.", "Coordinates of k are in the reciprocal axes of the conventional cell.", "The remaining notes are on the crystal's structure and ground state.", "r²SCAN+rVV10 puts Cu's and Ag's filled d levels too high, so such a compound's gap is typically 1 to 2 eV too narrow, and can close."], "values": {"electron_mass_mₑ": 2.6, "electron_masses_by_direction_mₑ": {"in the ab plane": 3.6, "along c": 1.7}, "electron_density_of_states_mass_mₑ": 7.0, "effective_density_of_conduction_states_at_300_K_per_cm3": 4.6e+20, "conduction_bottom_at": "near k = (0.33, 0.33, 0.25)", "distance_to_the_next_conduction_band_eV": 0.05, "hole_mass_mₑ": 7.7, "hole_masses_by_direction_mₑ": {"in the ab plane": 7.1, "along c": 9.2}, "hole_density_of_states_mass_mₑ": 10, "effective_density_of_valence_states_at_300_K_per_cm3": 8.5e+20, "valence_top_at": "near k = (0, 0, 0.42)", "distance_to_the_next_valence_band_eV": 0.0}, "structure": {"cell": {"a": 6.787, "c": 6.373}, "sites": [["K", "1a", 0, 0, 0], ["Ag", "1d", "1/3", "2/3", 0.5], ["Se", "1f", "2/3", "1/3", 0.5], ["Cl", "6l", 0.3859, 0.0328, 0.7202]], "relaxed_in": "r²SCAN+rVV10", "starting_structure": "a calculated one from the Alexandria database"}, "ground_state": {"method": "r²SCAN+rVV10", "program": "dft", "energy_above_hull_meV_per_atom": 66, "magnetic_order": "none"}, "notes_on_the_results": {"notes": ["The remaining notes are on the crystal's structure and ground state.", "The crystal's relaxation began in space group C2 with 9 atoms in the primitive cell, and ended within 0.03 Å of the higher symmetry of space group P312."]}, "run_times": {"this_property": ["r²SCAN+rVV10 single point with band energies, 5 runs (9 atoms, 32 k-points): from 5 s (bands at 63 k-points) to 45 s (bands at 320 k-points) on 16 vCPUs, summing to 1.8 min.", "r²SCAN+rVV10 single point with band energies (9 atoms, 32 k-points, bands at 2 k-points): 17 s on 4 vCPUs (Intel Xeon).", "BoltzTraP2, band interpolation and Boltzmann transport (9 atoms, 5 bands, 571 irreducible k-points): 10 s on 4 vCPUs (AMD EPYC).", "Together these used 31 vCPU-minutes."]}}